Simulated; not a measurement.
{"formula": "Mg2RhPd9", "space_group": "P4/mmm", "property": "Bader charges", "method": {"name": "r²SCAN, with Bader's analysis of the density", "program": "our DFT code", "known_error": "In our tests on over 100 crystals, our DFT code's and VASP's mean charges of an element differed by 0.01 e in the median, and by about 0.3 e at most, in perchlorates, where our DFT code's match a calculation with all the electrons."}, "notes": ["Sites are numbered by element in the order of the structure's list, and are given only where an element's atoms differ by 0.05 e or more.", "A Bader charge is not an oxidation state: in a salt it's usually smaller, and in an alloy it also counts how the atoms share the space.", "Our own script averages the atoms' charges, and gives any maximum of the density on a bond between two like atoms of a non-metal or metalloid to those atoms.", "Electrons between the atoms, as in an electride, count as an atom's unless the density has a maximum there.", "The remaining notes are on the crystal's structure and ground state.", "r²SCAN can give a metal moments that are too large, or that the real one lacks, and can choose the wrong order."], "caution": "The crystal's structure or ground state is in some doubt; see the notes after the results.", "structure": {"cell": {"a": 3.903, "c": 11.817}, "sites": [["Mg", "2g", 0, 0, 0.334], ["Rh", "1a", 0, 0, 0], ["Pd", "1c", 0.5, 0.5, 0], ["Pd", "2e", 0, 0.5, 0.5], ["Pd", "2h", 0.5, 0.5, 0.3318], ["Pd", "4i", 0, 0.5, 0.164]], "relaxed_in": "r²SCAN", "starting_structure": "a calculated one from the Alexandria database"}, "values": {"mean_charges_e": {"Mg": 1.62, "Rh": 0.13, "Pd": -0.37}, "charges_of_unlike_sites_e": {"Pd1": -0.05, "Pd2": -0.53, "Pd3": -0.55, "Pd4": -0.29}, "mean_basin_volumes_Å3": {"Mg": 5.3, "Rh": 14.8, "Pd": 17.2}}, "ground_state": {"method": "r²SCAN", "program": "our DFT code", "energy_above_hull_meV_per_atom": 38, "magnetic_order": "antiferromagnetic", "kind_of_order_is_decided_in_this_method": false}, "notes_on_the_results": {"notes": ["The remaining notes are on the crystal's structure and ground state.", "The magnetic order is undecided, since the lowest states are too close to rank with confidence.", "The ground state leaves out spin–orbit coupling, which is strong on Rh, and can change or remove the moments, and with them the order and any gap."]}, "run_times": {"this_property": ["Our DFT code, r²SCAN single point with Bader charges (24 atoms, 324 k-points, spin-polarised): 1.7 min on 16 vCPUs (Intel Xeon)."]}}